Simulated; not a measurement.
{"material": "amorphous SiO₂/largely crystalline HfO₂ with an oxide layer of 75% Mg and 25% Ta", "family": "dipole layers between amorphous silica and largely crystalline hafnia", "design": {"dopant": "Mg", "codopant": "Ta", "share": 25}, "added_cations_1e14_per_cm2": {"Mg": 5.44, "Ta": 1.81}, "method": "Learned potentials made this structure. NEP89 quenched the two films, and PET-MAD relaxed them, and then, with every mass set to 25 u, melted the middle of the stack at 5000 K, held it at 3200 K for 4.5 ps, cooled it to 1400 K in 9 ps and then to 100 K, and relaxed it. r²SCAN at 500 eV (PAW, Γ point, dipole correction) then relaxed it for up to 12 steps, towards 0.12 eV/Å. Atoms tagged 0 stayed where the potentials put them, and those tagged 2 moved as one body. The undoped stacks' and crystalline oxides' values were calculated beforehand in the DFT code, with the same PAW files. A threshold shift is the vacuum step of a blank, which is the same stack with a layer of HfO₂, less this stack's.", "check_against_measurements": "This method missed its check: for six elements, differences between mean shifts were 0.32 V off, where 0.25 was allowed and predicting no change gives 0.44. That supports a large change's direction, and not its size. The other quantities are unchecked.", "limits": "There is no silicon channel, gate metal or fixed charge, and the layer was put at the interface by hand. The potentials have no explicit long-range electrostatics. PET-MAD's energies favour large dipoles more than r²SCAN's do, so it probably exaggerates differences between layers. The slab's free faces can set its gap. The melt's height is fixed by an assumed volume for each oxide, which the added thickness mostly repeats.", "note": "This is one small glass. Its step scatters from glass to glass by 0.6 to 1.2 V, depending on the layer, so only the mean of many is a prediction. A state's shares are as the DFT code divides it among the atoms, and another division would give other shares.", "zero_of_the_shifts": "The blank only adds HfO₂ to HfO₂, which should shift nothing, yet its vacuum step lies 0.26 ± 0.05 V from that of the stack with no layer, for an unknown cause. So the zero of these shifts is unsure by about that much, and those from the blank were mostly more negative than the measured ones.", "threshold_shift_of_all_cells_V": {"mean": -0.267, "standard_error": 0.081, "cells": 128, "mean_from_the_stack_with_no_layer": -0.003}, "r2SCAN": {"vacuum_step_hafnia_less_silica_eV": -1.849, "slab_gap_eV": 3.294, "highest_filled_state_shares": {"Si": 0.04, "O": 0.95, "Hf": 0.0, "Ta": 0.0, "Mg": 0.01}, "lowest_empty_state_shares": {"Si": 0.01, "O": 0.35, "Hf": 0.02, "Ta": 0.6, "Mg": 0.01}, "threshold_shift_V": 0.233, "largest_force_left_eV_per_angstrom": 0.226, "dopants": {"Mg": {"effective_coordination_number": 4.77, "oxygen_bond_angstrom": 2.055, "share_of_its_oxygens_on_Si": 0.36, "share_of_its_oxygens_on_Hf": 0.71}, "Ta": {"effective_coordination_number": 4.24, "oxygen_bond_angstrom": 1.894, "share_of_its_oxygens_on_Si": 0.6, "share_of_its_oxygens_on_Hf": 0.3}}, "Si_O_Si_bridges": 42, "oxygens_on_one_Si": 12, "O_O_bonds": 0}, "structure_from_the_learned_potentials": {"cell_angstrom": [10.5, 10.5, 28.0], "elements": "Si O Si O O O O O O Si O O O O Si Si O Si O Si O O O O Si O Si Si O O Si O O Si Si Si O O O Si O Si O O O Si Si Si Si O O O O O O O O O O O Si Si O O Si O O Si O O O O Hf O O O O O O O O O O O Hf Hf Hf O Hf O O O O O Hf Hf O O Hf O Hf O O O Hf O O O O Hf Hf O O Hf O O O O Hf Hf O O Hf Hf O O Hf O O Hf O O O Hf Hf O O O Hf O Hf O Hf O O Ta O Mg O O O O Mg Mg Mg O O Ta O O Mg O Mg", "tags": "1110101011001010111000011000011000001001101011011110011011100010000111001111212221121112122211122121222212112221222121112112111221111221122122221111111111111111111", "positions_angstrom": [[4.38, 9.967, 11.289], [0.102, 0.739, 10.097], [4.19, 9.718, 14.107], [9.895, 1.526, 5.966], [4.156, 5.531, 15.58], [2.95, 8.216, 5.243], [9.374, 0.459, 17.476], [3.954, 6.67, 8.668], [6.476, 4.069, 13.201], [1.89, 0.831, 15.412], [7.539, 0.433, 5.197], [5.524, 9.154, 5.168], [0.269, 6.373, 11.502], [8.316, 4.594, 7.609], [7.527, 9.76, 11.249], [4.426, 3.384, 8.491], [1.554, 6.452, 14.178], [7.238, 4.663, 8.833], [1.877, 2.583, 10.081], [0.412, 2.685, 6.508], [1.203, 8.597, 7.155], [1.874, 0.763, 8.133], [1.94, 2.366, 6.092], [7.514, 6.217, 9.22], [6.881, 7.11, 10.387], [10.326, 4.081, 5.943], [7.068, 9.426, 5.638], [8.041, 10.284, 8.238], [0.317, 2.795, 8.137], [3.833, 9.261, 9.944], [1.255, 2.712, 13.444], [9.375, 7.399, 7.189], [2.1, 6.208, 6.738], [9.219, 7.242, 5.571], [4.06, 9.236, 5.898], [2.875, 1.327, 6.943], [6.357, 6.081, 11.535], [3.12, 4.274, 8.163], [8.546, 5.795, 5.246], [7.22, 4.726, 11.873], [5.979, 10.251, 11.45], [1.636, 7.568, 5.965], [7.778, 8.162, 11.22], [5.764, 4.244, 8.138], [7.342, 3.978, 10.371], [3.134, 2.428, 11.033], [8.265, 1.59, 6.074], [4.452, 8.196, 8.872], [0.954, 7.384, 10.41], [4.376, 3.036, 10.147], [7.818, 10.353, 9.799], [0.289, 7.352, 5.038], [3.415, 0.221, 5.899], [0.216, 3.974, 13.708], [1.578, 8.565, 11.26], [9.588, 9.929, 7.902], [5.891, 8.055, 9.562], [4.053, 9.094, 12.621], [8.605, 10.196, 12.417], [7.849, 1.303, 7.653], [10.303, 8.498, 7.952], [2.657, 5.803, 8.212], [1.658, 6.268, 9.416], [7.112, 9.356, 7.27], [8.732, 4.411, 6.065], [4.313, 8.902, 7.449], [8.168, 8.371, 5.037], [0.923, 1.66, 9.131], [2.55, 3.034, 12.469], [10.308, 8.032, 9.477], [4.19, 2.051, 7.589], [7.878, 3.098, 5.572], [2.354, 7.391, 18.827], [9.797, 3.418, 17.773], [9.567, 5.937, 17.243], [7.718, 8.353, 19.158], [0.71, 4.206, 22.962], [7.758, 5.411, 15.394], [4.212, 4.206, 22.962], [0.711, 9.455, 22.963], [9.463, 1.797, 20.953], [4.12, 5.78, 19.246], [2.496, 0.688, 16.939], [7.712, 9.454, 22.962], [6.514, 1.422, 15.352], [5.906, 4.554, 15.152], [6.093, 7.081, 18.625], [4.213, 9.455, 22.962], [3.908, 4.642, 17.637], [5.962, 9.772, 21.143], [5.96, 1.799, 20.953], [9.463, 9.772, 21.142], [9.397, 8.45, 17.101], [4.323, 8.169, 18.486], [8.053, 4.534, 17.472], [2.461, 8.304, 22.533], [4.208, 7.015, 22.9], [0.766, 1.02, 19.257], [9.463, 3.055, 22.535], [9.468, 7.231, 14.093], [4.212, 5.64, 21.432], [7.714, 4.205, 22.963], [7.714, 7.013, 22.903], [4.213, 1.765, 22.909], [9.544, 7.26, 18.846], [2.461, 4.524, 21.144], [5.958, 5.158, 17.36], [5.051, 2.797, 15.486], [9.463, 4.519, 21.14], [5.962, 3.054, 22.536], [9.463, 8.304, 22.534], [6.099, 0.488, 17.125], [0.712, 7.013, 22.907], [4.213, 0.393, 21.437], [2.456, 7.05, 20.949], [6.767, 7.905, 16.893], [0.713, 1.764, 22.908], [4.166, 0.502, 19.233], [5.956, 1.68, 18.876], [2.804, 7.066, 15.567], [2.464, 1.802, 20.954], [8.698, 4.967, 12.547], [9.336, 1.826, 18.837], [2.462, 3.056, 22.537], [0.69, 8.509, 19.038], [0.732, 5.943, 19.347], [2.579, 1.788, 18.784], [5.963, 4.522, 21.144], [5.963, 7.048, 20.951], [7.803, 9.629, 17.569], [7.785, 5.794, 19.203], [2.168, 3.509, 17.907], [7.486, 2.971, 18.739], [7.713, 0.39, 21.435], [0.711, 5.642, 21.433], [7.646, 0.488, 19.321], [8.342, 1.897, 14.024], [7.712, 1.763, 22.905], [0.713, 0.392, 21.436], [8.082, 10.188, 15.294], [7.714, 5.639, 21.433], [9.465, 7.047, 20.951], [5.962, 8.305, 22.532], [2.463, 9.776, 21.145], [3.437, 0.832, 11.381], [9.309, 0.359, 14.056], [5.446, 0.193, 14.237], [0.473, 9.658, 17.33], [4.471, 2.963, 18.594], [7.477, 3.14, 15.984], [1.784, 2.381, 14.961], [4.183, 8.566, 15.248], [8.544, 3.835, 14.234], [1.112, 10.414, 11.45], [0.682, 4.779, 17.753], [2.176, 8.493, 16.923], [0.449, 1.324, 12.984], [10.433, 5.963, 13.245], [2.815, 0.059, 14.351], [2.292, 6.001, 17.257], [3.94, 9.635, 17.247], [0.409, 0.09, 15.328], [8.522, 7.174, 15.825]]}, "structure_after_r2SCAN": {"cell_angstrom": [10.5, 10.5, 28.0], "elements": "Si O Si O O O O O O Si O O O O Si Si O Si O Si O O O O Si O Si Si O O Si O O Si Si Si O O O Si O Si O O O Si Si Si Si O O O O O O O O O O O Si Si O O Si O O Si O O O O Hf O O O O O O O O O O O Hf Hf Hf O Hf O O O O O Hf Hf O O Hf O Hf O O O Hf O O O O Hf Hf O O Hf O O O O Hf Hf O O Hf Hf O O Hf O O Hf O O O Hf Hf O O O Hf O Hf O Hf O O Ta O Mg O O O O Mg Mg Mg O O Ta O O Mg O Mg", "tags": "1110101011001010111000011000011000001001101011011110011011100010000111001111212221121112122211122121222212112221222121112112111221111221122122221111111111111111111", "positions_angstrom": [[4.476, 9.901, 11.276], [-0.051, 0.773, 9.998], [4.008, 9.397, 13.947], [9.895, 1.526, 5.966], [4.145, 5.17, 15.264], [2.95, 8.216, 5.243], [9.146, -0.003, 17.145], [3.954, 6.67, 8.668], [6.385, 3.656, 12.992], [1.768, 0.408, 15.222], [7.539, 0.433, 5.197], [5.524, 9.154, 5.168], [0.136, 6.178, 11.372], [8.316, 4.594, 7.609], [7.566, 9.522, 11.214], [4.426, 3.384, 8.491], [1.469, 6.089, 13.974], [7.236, 4.587, 8.798], [1.91, 2.431, 10.111], [0.412, 2.685, 6.508], [1.203, 8.597, 7.155], [1.874, 0.763, 8.133], [1.94, 2.366, 6.092], [7.492, 6.116, 9.255], [6.786, 6.928, 10.424], [10.326, 4.081, 5.943], [7.068, 9.426, 5.638], [8.041, 10.284, 8.238], [0.317, 2.795, 8.137], [3.87, 9.311, 9.896], [1.17, 2.415, 13.369], [9.375, 7.399, 7.189], [2.1, 6.208, 6.738], [9.219, 7.242, 5.571], [4.06, 9.236, 5.898], [2.875, 1.327, 6.943], [6.258, 5.82, 11.5], [3.12, 4.274, 8.163], [8.546, 5.795, 5.246], [7.124, 4.44, 11.747], [6.091, 10.086, 11.56], [1.636, 7.568, 5.965], [7.724, 7.921, 11.273], [5.764, 4.244, 8.138], [7.328, 3.774, 10.246], [3.182, 2.316, 11.047], [8.265, 1.59, 6.074], [4.452, 8.192, 8.87], [0.885, 7.283, 10.413], [4.357, 3.057, 10.144], [7.786, 10.17, 9.782], [0.289, 7.352, 5.038], [3.415, 0.221, 5.899], [0.107, 3.66, 13.646], [1.46, 8.441, 11.33], [9.588, 9.929, 7.902], [5.852, 7.956, 9.632], [4.09, 8.838, 12.446], [8.859, 9.863, 12.209], [7.849, 1.303, 7.653], [10.303, 8.498, 7.952], [2.657, 5.803, 8.212], [1.637, 6.243, 9.394], [7.112, 9.356, 7.27], [8.732, 4.411, 6.065], [4.313, 8.902, 7.449], [8.168, 8.371, 5.037], [0.905, 1.639, 9.12], [2.492, 2.839, 12.483], [10.292, 8.04, 9.482], [4.19, 2.051, 7.589], [7.878, 3.098, 5.572], [2.279, 6.739, 18.558], [9.71, 2.886, 17.541], [9.484, 5.427, 16.97], [7.61, 7.754, 18.929], [0.613, 3.54, 22.677], [7.69, 4.984, 15.143], [4.115, 3.541, 22.677], [0.614, 8.79, 22.678], [9.366, 1.131, 20.668], [4.006, 5.138, 18.945], [2.448, 0.163, 16.696], [7.614, 8.789, 22.677], [6.405, 0.998, 15.208], [5.849, 4.172, 14.943], [5.972, 6.471, 18.376], [4.116, 8.789, 22.677], [3.842, 3.973, 17.276], [5.865, 9.106, 20.858], [5.863, 1.133, 20.668], [9.366, 9.106, 20.857], [9.308, 7.977, 16.912], [4.234, 7.567, 18.262], [7.986, 4.015, 17.232], [2.364, 7.639, 22.248], [4.111, 6.349, 22.615], [0.652, 0.36, 18.91], [9.366, 2.39, 22.25], [9.384, 6.947, 13.937], [4.115, 4.974, 21.147], [7.617, 3.54, 22.678], [7.617, 6.348, 22.618], [4.116, 1.099, 22.624], [9.464, 6.692, 18.601], [2.364, 3.858, 20.859], [5.895, 4.687, 17.131], [4.926, 2.512, 15.652], [9.366, 3.854, 20.855], [5.865, 2.389, 22.251], [9.366, 7.638, 22.248], [6.001, -0.028, 16.899], [0.615, 6.348, 22.621], [4.116, -0.273, 21.152], [2.359, 6.385, 20.664], [6.653, 7.381, 16.656], [0.616, 1.099, 22.623], [4.066, -0.11, 18.934], [5.839, 1.142, 18.628], [2.754, 6.631, 15.332], [2.367, 1.137, 20.669], [8.606, 4.666, 12.415], [9.215, 1.277, 18.56], [2.365, 2.391, 22.252], [0.61, 7.881, 18.848], [0.648, 5.305, 19.053], [2.488, 1.221, 18.532], [5.866, 3.857, 20.859], [5.866, 6.382, 20.666], [7.66, 9.066, 17.365], [7.713, 5.188, 18.958], [2.076, 2.915, 17.62], [7.378, 2.396, 18.432], [7.616, -0.276, 21.15], [0.614, 4.976, 21.148], [7.533, -0.097, 19.07], [8.22, 1.463, 13.85], [7.615, 1.098, 22.62], [0.616, -0.274, 21.151], [7.847, 9.726, 15.013], [7.617, 4.973, 21.148], [9.368, 6.382, 20.666], [5.865, 7.639, 22.247], [2.366, 9.11, 20.86], [3.741, 0.838, 11.436], [9.221, -0.044, 13.99], [5.102, 0.052, 14.143], [0.392, 9.17, 17.235], [4.333, 2.41, 18.464], [7.388, 2.721, 15.708], [1.697, 1.987, 14.873], [4.078, 8.236, 15.074], [8.497, 3.408, 14.008], [0.496, 10.13, 11.361], [0.618, 4.217, 17.412], [2.077, 7.95, 16.758], [0.34, 1.066, 12.905], [10.306, 5.663, 13.087], [2.554, -0.403, 14.089], [2.253, 5.408, 16.928], [3.854, 9.104, 17.092], [0.279, -0.302, 15.212], [8.412, 6.724, 15.617]]}, "run_times": ["melt and quench of 2 cells with the learned potential PET-MAD, 64 runs (163 atoms): 2,509 to 5,820 s each on 4 vCPUs (AMD EPYC, Intel Xeon).", "r²SCAN relaxation, 128 runs (163 atoms): 96 to 949 s each on 16 vCPUs (AMD EPYC, Intel Xeon).", "HSE06 single point, 4 runs (163 atoms): 372 to 1,101 s each on 16 vCPUs (AMD EPYC, Intel Xeon)."]}